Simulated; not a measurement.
{"material": "amorphous SiO₂/largely crystalline HfO₂ with an oxide layer of 75% Y and 25% W", "family": "dipole layers between amorphous silica and largely crystalline hafnia", "design": {"dopant": "Y", "codopant": "W", "share": 25}, "added_cations_1e14_per_cm2": {"W": 1.81, "Y": 5.44}, "method": "Learned potentials made this structure. NEP89 quenched the two films, and PET-MAD relaxed them, and then, with every mass set to 25 u, melted the middle of the stack at 5000 K, held it at 3200 K for 4.5 ps, cooled it to 1400 K in 9 ps and then to 100 K, and relaxed it. r²SCAN at 500 eV (PAW, Γ point, dipole correction) then relaxed it for up to 12 steps, towards 0.12 eV/Å. Atoms tagged 0 stayed where the potentials put them, and those tagged 2 moved as one body. The undoped stacks' and crystalline oxides' values were calculated beforehand in the DFT code, with the same PAW files. A threshold shift is the vacuum step of a blank, which is the same stack with a layer of HfO₂, less this stack's.", "check_against_measurements": "This method missed its check: for six elements, differences between mean shifts were 0.32 V off, where 0.25 was allowed and predicting no change gives 0.44. That supports a large change's direction, and not its size. The other quantities are unchecked. No measured shift was compared for W. Measured with Y alone, in other stacks: −0.14 V for 0.1 nm of its oxide, and −0.22 V for 0.7 nm (Zheng et al., IEEE Transactions on Electron Devices, 2022).", "limits": "There is no silicon channel, gate metal or fixed charge, and the layer was put at the interface by hand. The potentials have no explicit long-range electrostatics. PET-MAD's energies favour large dipoles more than r²SCAN's do, so it probably exaggerates differences between layers. The slab's free faces can set its gap. The melt's height is fixed by an assumed volume for each oxide, which the added thickness mostly repeats.", "note": "This is one small glass. Its step scatters from glass to glass by 0.6 to 1.2 V, depending on the layer, so only the mean of many is a prediction. A state's shares are as the DFT code divides it among the atoms, and another division would give other shares.", "zero_of_the_shifts": "The blank only adds HfO₂ to HfO₂, which should shift nothing, yet its vacuum step lies 0.26 ± 0.05 V from that of the stack with no layer, for an unknown cause. So the zero of these shifts is unsure by about that much, and those from the blank were mostly more negative than the measured ones.", "threshold_shift_of_all_cells_V": {"mean": -0.401, "standard_error": 0.072, "cells": 128, "mean_from_the_stack_with_no_layer": -0.137}, "r2SCAN": {"vacuum_step_hafnia_less_silica_eV": -0.996, "slab_gap_eV": 3.252, "highest_filled_state_shares": {"O": 0.95, "Si": 0.0, "Hf": 0.03, "Y": 0.02, "W": 0.0}, "lowest_empty_state_shares": {"O": 0.42, "Si": 0.0, "Hf": 0.04, "Y": 0.04, "W": 0.5}, "threshold_shift_V": -0.233, "largest_force_left_eV_per_angstrom": 0.904, "dopants": {"W": {"effective_coordination_number": 4.08, "oxygen_bond_angstrom": 1.804, "share_of_its_oxygens_on_Si": 0.0, "share_of_its_oxygens_on_Hf": 0.44}, "Y": {"effective_coordination_number": 4.98, "oxygen_bond_angstrom": 2.246, "share_of_its_oxygens_on_Si": 0.19, "share_of_its_oxygens_on_Hf": 0.57}}, "Si_O_Si_bridges": 46, "oxygens_on_one_Si": 4, "O_O_bonds": 0}, "structure_from_the_learned_potentials": {"cell_angstrom": [10.5, 10.5, 30.0], "elements": "O Si O O Si Si O O O O O Si O Si O Si O O Si O O O O Si Si O Si O Si O Si O O O Si Si O O Si O O O Si O Si O Si Si Si O O O Si Si O O O Si O O O O O O O Si O O O O O O O O O Hf Hf O O O O O O O O Hf O O O O O O O Hf O O O O O O Hf Hf O O O O Hf O Hf Hf O O O Hf Hf O O O O Hf O O O Hf O Hf O O O Hf Hf Hf O Hf O Hf O Hf Hf Hf Hf O O Hf Y Y W O Y O O O O Y O W O O O O Y O O O O O Y", "tags": "10000011001001100010110110111100101010111001000100110000111000100000101021221112222212211222121221111221111112211112122111212222222222111122111111111111111111111111111", "positions_angstrom": [[8.519, 9.273, 9.797], [5.124, 1.172, 6.396], [5.323, 3.706, 8.734], [8.865, 1.651, 6.098], [7.66, 2.62, 6.617], [10.136, 1.412, 7.068], [7.876, 1.219, 12.618], [3.803, 0.504, 10.488], [8.237, 4.099, 6.365], [4.528, 6.225, 8.74], [1.085, 8.434, 12.916], [8.641, 9.618, 8.225], [7.549, 8.554, 5.374], [3.644, 1.075, 12.002], [3.094, 2.588, 11.989], [0.167, 6.698, 8.76], [8.772, 8.165, 7.523], [3.753, 8.69, 9.2], [2.881, 10.0, 9.596], [9.89, 0.076, 7.947], [9.219, 4.453, 10.225], [5.184, 0.968, 12.633], [0.75, 8.021, 7.963], [9.242, 5.883, 11.078], [1.268, 9.82, 12.164], [2.434, 0.303, 8.259], [7.438, 8.427, 10.677], [8.031, 7.007, 11.248], [2.31, 3.783, 11.179], [3.338, 4.321, 10.084], [5.025, 7.752, 8.784], [9.002, 6.321, 5.555], [6.347, 1.614, 10.398], [10.246, 2.674, 8.097], [9.446, 1.532, 12.11], [6.013, 2.256, 8.93], [10.415, 0.261, 12.348], [3.163, 4.462, 7.336], [10.067, 3.092, 9.722], [1.926, 4.978, 12.135], [6.83, 9.599, 11.651], [3.552, 1.296, 6.015], [1.809, 5.321, 7.034], [2.565, 0.151, 12.788], [9.44, 5.14, 6.583], [1.423, 5.681, 8.587], [2.34, 0.419, 6.649], [9.838, 4.256, 13.698], [8.935, 7.883, 5.915], [7.305, 10.165, 7.501], [1.606, 9.647, 10.553], [10.001, 2.816, 12.936], [4.047, 4.688, 8.728], [1.264, 8.144, 6.414], [5.156, 1.198, 8.033], [0.493, 4.634, 6.314], [6.202, 7.929, 9.816], [6.55, 0.714, 11.745], [9.338, 1.867, 10.523], [9.471, 5.82, 8.061], [0.996, 1.225, 6.244], [10.416, 8.448, 5.51], [9.55, 5.45, 12.604], [2.024, 6.709, 6.168], [6.22, 2.295, 5.905], [6.49, 9.203, 6.453], [7.465, 2.416, 8.221], [5.609, 8.139, 7.308], [10.348, 6.836, 10.327], [2.268, 9.375, 6.127], [1.055, 3.166, 10.342], [5.518, 10.246, 5.718], [4.362, 5.124, 24.576], [5.59, 5.13, 21.006], [6.847, 10.373, 22.809], [8.322, 3.373, 24.196], [9.453, 6.859, 20.475], [5.559, 8.65, 20.955], [8.245, 5.214, 20.682], [1.597, 3.37, 22.81], [4.364, 8.622, 24.573], [6.844, 3.374, 22.813], [9.569, 3.382, 22.608], [4.365, 1.623, 24.573], [1.928, 4.769, 17.307], [5.732, 5.124, 23.103], [4.322, 10.375, 22.616], [4.855, 4.592, 18.748], [8.682, 4.055, 14.836], [1.597, 6.87, 22.812], [1.922, 1.618, 24.623], [9.617, 1.625, 24.562], [2.578, 10.372, 19.232], [0.483, 5.12, 23.095], [10.403, 10.056, 18.614], [7.176, 8.624, 24.624], [1.922, 5.118, 24.625], [2.418, 3.173, 19.484], [8.086, 6.945, 18.844], [5.168, 1.606, 20.975], [7.647, 6.985, 16.834], [0.486, 8.619, 23.093], [4.318, 6.875, 22.618], [7.474, 3.082, 19.458], [10.239, 1.655, 20.854], [4.605, 2.106, 18.625], [1.724, 8.536, 19.29], [10.253, 3.992, 18.719], [4.244, 6.794, 20.467], [0.487, 1.619, 23.092], [7.177, 1.622, 24.623], [3.079, 8.464, 20.768], [5.446, 10.143, 18.862], [9.503, 10.307, 20.521], [6.464, 1.485, 18.566], [1.922, 8.621, 24.624], [0.367, 6.861, 19.044], [6.846, 6.873, 22.814], [1.599, 10.37, 22.807], [4.206, 3.45, 20.363], [7.858, 0.228, 19.479], [5.646, 7.024, 18.89], [9.615, 5.125, 24.569], [9.357, 3.484, 20.41], [9.617, 8.621, 24.564], [8.323, 6.871, 24.197], [4.317, 3.378, 22.618], [9.57, 6.874, 22.608], [7.175, 5.123, 24.626], [3.068, 3.369, 24.202], [8.323, 10.371, 24.194], [5.734, 1.622, 23.102], [9.573, 10.374, 22.608], [3.069, 10.369, 24.199], [0.357, 8.703, 20.888], [6.803, 5.145, 19.237], [2.896, 6.867, 18.803], [1.56, 5.08, 19.335], [3.069, 6.869, 24.202], [5.735, 8.623, 23.101], [4.174, 10.293, 20.423], [3.014, 5.216, 20.788], [0.238, 5.078, 20.988], [6.862, 8.738, 19.34], [3.0, 2.736, 17.356], [3.978, 5.867, 17.069], [5.142, 7.045, 14.082], [9.357, 6.778, 16.063], [10.09, 4.848, 16.584], [1.552, 8.86, 16.906], [8.329, 8.579, 20.745], [9.615, 10.196, 15.772], [7.291, 8.947, 17.209], [1.88, 6.546, 13.482], [1.386, 1.268, 16.616], [0.49, 10.264, 16.911], [4.428, 3.854, 16.112], [0.602, 4.808, 14.571], [5.956, 5.525, 13.606], [5.917, 6.324, 15.984], [6.459, 4.144, 15.457], [6.836, 1.488, 16.602], [6.218, 8.505, 14.442], [7.584, 4.894, 17.305], [4.127, 7.404, 12.688], [3.542, 6.767, 15.058], [7.368, 10.213, 15.497]]}, "structure_after_r2SCAN": {"cell_angstrom": [10.5, 10.5, 30.0], "elements": "O Si O O Si Si O O O O O Si O Si O Si O O Si O O O O Si Si O Si O Si O Si O O O Si Si O O Si O O O Si O Si O Si Si Si O O O Si Si O O O Si O O O O O O O Si O O O O O O O O O Hf Hf O O O O O O O O Hf O O O O O O O Hf O O O O O O Hf Hf O O O O Hf O Hf Hf O O O Hf Hf O O O O Hf O O O Hf O Hf O O O Hf Hf Hf O Hf O Hf O Hf Hf Hf Hf O O Hf Y Y W O Y O O O O Y O W O O O O Y O O O O O Y", "tags": "10000011001001100010110110111100101010111001000100110000111000100000101021221112222212211222121221111221111112211112122111212222222222111122111111111111111111111111111", "positions_angstrom": [[8.534, 9.274, 9.795], [5.124, 1.172, 6.396], [5.323, 3.706, 8.734], [8.865, 1.651, 6.098], [7.66, 2.62, 6.617], [10.136, 1.412, 7.068], [7.78, 1.192, 12.618], [3.793, 0.494, 10.498], [8.237, 4.099, 6.365], [4.528, 6.225, 8.74], [0.92, 8.424, 12.786], [8.641, 9.618, 8.225], [7.549, 8.554, 5.374], [3.592, 1.038, 12.01], [3.091, 2.569, 12.0], [0.167, 6.698, 8.76], [8.772, 8.165, 7.523], [3.753, 8.69, 9.2], [2.877, 9.994, 9.592], [9.89, 0.076, 7.947], [9.175, 4.451, 10.182], [5.144, 0.922, 12.663], [0.75, 8.021, 7.963], [9.204, 5.886, 11.011], [1.194, 9.825, 12.108], [2.434, 0.303, 8.259], [7.437, 8.428, 10.647], [8.021, 7.013, 11.221], [2.302, 3.771, 11.194], [3.302, 4.292, 10.062], [5.025, 7.752, 8.784], [9.002, 6.321, 5.555], [6.3, 1.635, 10.408], [10.246, 2.674, 8.097], [9.35, 1.525, 12.099], [6.013, 2.256, 8.93], [10.372, 0.304, 12.301], [3.163, 4.462, 7.336], [10.041, 3.084, 9.725], [1.948, 4.964, 12.168], [6.802, 9.606, 11.58], [3.552, 1.296, 6.015], [1.809, 5.321, 7.034], [2.49, 0.132, 12.777], [9.44, 5.14, 6.583], [1.423, 5.681, 8.587], [2.34, 0.419, 6.649], [9.517, 4.259, 13.662], [8.935, 7.883, 5.915], [7.305, 10.165, 7.501], [1.571, 9.678, 10.51], [9.784, 2.818, 12.965], [4.047, 4.688, 8.728], [1.264, 8.144, 6.414], [5.156, 1.198, 8.033], [0.493, 4.634, 6.314], [6.235, 7.905, 9.769], [6.481, 0.689, 11.71], [9.257, 1.884, 10.516], [9.471, 5.82, 8.061], [0.996, 1.225, 6.244], [10.416, 8.448, 5.51], [9.579, 5.472, 12.526], [2.024, 6.709, 6.168], [6.22, 2.295, 5.905], [6.49, 9.203, 6.453], [7.465, 2.416, 8.221], [5.609, 8.139, 7.308], [10.343, 6.832, 10.318], [2.268, 9.375, 6.127], [1.007, 3.156, 10.402], [5.518, 10.246, 5.718], [3.792, 5.866, 24.18], [5.053, 5.866, 20.599], [6.276, 11.115, 22.412], [7.751, 4.116, 23.799], [8.91, 7.601, 20.062], [5.012, 9.403, 20.557], [7.696, 5.975, 20.271], [1.026, 4.112, 22.414], [3.794, 9.364, 24.177], [6.273, 4.117, 22.417], [8.998, 4.124, 22.212], [3.794, 2.365, 24.177], [1.405, 5.506, 16.96], [5.161, 5.866, 22.707], [3.751, 11.118, 22.22], [4.364, 5.323, 18.321], [8.207, 4.279, 14.599], [1.026, 7.612, 22.416], [1.352, 2.36, 24.227], [9.046, 2.368, 24.166], [2.062, 11.079, 18.796], [-0.087, 5.863, 22.699], [9.888, 10.77, 18.218], [6.606, 9.367, 24.228], [1.351, 5.86, 24.229], [1.907, 3.911, 19.104], [7.578, 7.688, 18.376], [4.649, 2.33, 20.564], [7.175, 7.726, 16.299], [-0.084, 9.362, 22.696], [3.748, 7.618, 22.221], [6.919, 3.812, 19.099], [9.689, 2.387, 20.48], [4.072, 2.853, 18.225], [1.198, 9.251, 18.905], [9.753, 4.628, 18.408], [3.715, 7.545, 20.085], [-0.084, 2.362, 22.696], [6.607, 2.365, 24.227], [2.524, 9.205, 20.39], [4.918, 10.871, 18.459], [8.966, 11.042, 20.126], [5.918, 2.208, 18.218], [1.352, 9.364, 24.227], [-0.159, 7.573, 18.651], [6.275, 7.615, 22.417], [1.029, 11.113, 22.411], [3.703, 4.19, 19.952], [7.333, 0.973, 19.096], [5.127, 7.767, 18.546], [9.045, 5.868, 24.173], [8.771, 4.202, 20.06], [9.046, 9.364, 24.168], [7.752, 7.614, 23.8], [3.746, 4.121, 22.222], [8.999, 7.616, 22.212], [6.604, 5.865, 24.23], [2.497, 4.111, 23.806], [7.752, 11.114, 23.797], [5.163, 2.365, 22.705], [9.002, 11.116, 22.212], [2.498, 11.112, 23.803], [-0.19, 9.436, 20.49], [6.292, 5.929, 18.812], [2.39, 7.601, 18.421], [1.038, 5.802, 18.99], [2.498, 7.612, 23.806], [5.164, 9.366, 22.705], [3.641, 11.016, 20.02], [2.494, 5.953, 20.403], [-0.322, 5.819, 20.601], [6.349, 9.457, 18.917], [2.406, 3.423, 16.965], [3.441, 6.532, 16.688], [4.941, 7.479, 13.79], [8.879, 7.307, 15.582], [9.472, 5.399, 16.366], [1.07, 9.539, 16.515], [7.79, 9.307, 20.335], [9.097, 10.839, 15.384], [6.862, 9.689, 16.855], [1.341, 6.455, 13.455], [0.837, 1.939, 16.215], [-0.02, 10.922, 16.515], [3.838, 4.482, 15.726], [0.229, 4.778, 14.608], [5.683, 5.913, 13.383], [5.426, 6.809, 15.78], [5.964, 4.587, 15.303], [6.293, 2.236, 16.235], [6.182, 8.782, 14.425], [7.198, 5.559, 16.956], [4.479, 8.145, 12.254], [3.205, 7.205, 14.48], [6.888, 10.925, 15.126]]}, "run_times": ["melt and quench of 2 cells with the learned potential PET-MAD, 64 runs (167 atoms): 2,083 to 6,681 s each on 4 vCPUs (AMD EPYC, Intel Xeon).", "r²SCAN relaxation, 128 runs (167 atoms): 107 to 625 s each on 16 vCPUs (AMD EPYC, Intel Xeon).", "HSE06 single point, 4 runs (167 atoms): 434 to 575 s each on 16 vCPUs (AMD EPYC)."]}